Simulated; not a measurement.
{"fragment": "Al(Me-amd)(CH3)", "formula": "AlC5H12N2", "abbreviations": {"Me-amd": "N,N'-dimethylacetamidinate, C4H9N2"}, "face": "RuAl(110)", "about": "Part of a network of reactions for the thermal atomic layer deposition of RuAl on itself. The slab was cut from the crystal at rev-vdW-DF2's lattice (a = 2.993 Å), and is 6.3 Å thick, with its lowest 50% of atoms held and Al and Ru outermost. In rev-vdW-DF2 its surface energy is 42% above that of the lowest face that was tried, (100), at chemical potentials midway between those of the film's equilibria with its two neighbouring solids. In rev-vdW-DF2's tests of this slab with Cl, CO and an adatom, a finer k-mesh than the energies' moved an energy of adsorption by up to 0.007 eV (0.4%), a wider cell (where the site was the same) by 0.01 eV (0.6%), and more held layers by 0.05 eV (2.7%), where the percentages are of those energies' mean size. The clean slab has no moment in rev-vdW-DF2, but r²SCAN+rVV10 has a magnetic state that is 1 meV an atom lower, which isn't used.", "method": "Plane-wave PAW DFT. rev-vdW-DF2 made the structures and vibrations, from starts that learned potentials proposed, and r²SCAN+rVV10, optB88-vdW and RPBE are single points on those structures. optB88-vdW is close kin to rev-vdW-DF2, so their agreement shows little, and RPBE has no dispersion, so it binds large fragments too weakly. A star marks what is adsorbed. Each fragment is alone in its cell on a clean face, where a film that grows is crowded and rough. Energies are electronic, with no zero-point energy unless they say so. The slab is Al32Ru32, with its lowest 32 atoms held, in a cell of 1.01 nm² by 25 Å, with a dipole correction. Its k-mesh is 2×2 shifted for structures and 3×3 for energies, which are extrapolated from a Gaussian smearing of 0.2 eV. Each energy had a search for lower electronic states. rev-vdW-DF2's also tested for a magnet, and the other methods have spin only where it found one. Free molecules and solids were relaxed in rev-vdW-DF2 too, in cells and meshes of their own, and each method has one cutoff for them and the slab. Atoms count as bonded within 1.22 times the sum of their covalent radii plus 0.1 Å, and hollows of different stacking aren't told apart. Wavenumbers are with the slab held still, so by the reduced mass the stretch of a bond to one of its atoms is too low, by up to about half where that atom is much the lighter.", "search": "The learned potential PET-MAD relaxed 112 starts, which were made by docking it at random sites. It then tried 96 changes to the lowest. Another learned potential relaxed 144 more starts. DFT relaxed 5 of the proposed structures.", "known_errors": ["Against 9 binding energies of H, O and small molecules on Ru, Rh and Ir, derived from measurements, the mean absolute error was 0.33 eV (29% of the mean size) in rev-vdW-DF2, 0.49 (43%) in r²SCAN+rVV10, 0.33 (29%) in optB88-vdW and 0.29 (25%) in RPBE. In rev-vdW-DF2, all of them were too strong. RPBE's error is mostly that of NH₃ and two alkanes, which it binds too weakly or not at all. In rev-vdW-DF2, 7 differences between them of over 0.2 eV (0.61 on average) were 25% off, and 100% had the right sign. So rev-vdW-DF2 missed our pass mark (0.2 eV and 25%, with differences under 50% off and 85% right in sign). Trends between faces are barely tested. No measured case had a halogen, a precursor or a large ligand, or was on Mo or a compound.", "In all 26 whole reactions that were checked against tabulated enthalpies (of metal halides, carbonyls and RuO₄), all four methods put the way from the gaseous precursor to the film too far uphill, by a mean 1.6 to 1.9 eV a molecule (47% to 57% of the mean size). Their spread doesn't show this error, and how it's shared among the steps is unknown.", "A random 75 early fragments were searched again, about three times as hard and from another seed. In rev-vdW-DF2 that found a state over 0.1 eV lower (3% of a mean formation energy) in 6 of them, by at most 0.8 eV. The larger ones among them had had about 50 to 65 starts on PET-MAD, where later ones have 112."], "first_starts_that_became_something_else_on_PET-MAD": {"Al(CH3)* + Me-amd*": 2, "Al(Me-amd)* + CH3*": 2}, "formation_energy_eV": {"reaction": "Al(solid) + 5 CH4(g) + 2 NH3(g) → Al(Me-amd)(CH3)* + 7 H2(g)", "rev-vdW-DF2": 1.95, "r²SCAN+rVV10": 2.37, "optB88-vdW": 1.68, "RPBE": 4.38, "range": "2.70 eV, 104% of their mean size (0.69 eV without RPBE)", "signs": "agree"}, "in_rev-vdW-DF2": {"bonded": "Al to 2 Al and 2 Ru; N to 1 Ru", "bonds_to_the_slab_Å": {"Al1–Ru(s)": [2.51, 2.76], "Al1–Al(s)": [3.01, 3.08], "N16–Ru(s)": [2.3]}, "own_bonds_Å": {"Al1–C2": 1.98, "Al1–N10": 2.0, "C6–N10": 1.45, "Al1–C11": 2.43, "N10–C11": 1.32, "C11–C12": 1.49, "Al1–N16": 2.03, "C11–N16": 1.38, "N16–C17": 1.47}, "bader_charge_e": 0.6, "bader_charges_e": {"Al1": 2.13, "C2": -0.68, "C6": 0.34, "N10": -1.37, "C11": 0.96, "C12": -0.0, "N16": -1.26, "C17": 0.33}, "work_function_eV": {"clean": 4.91, "with_it": 3.85}, "d_band_centre_of_the_bonded_atoms_when_clean_eV": -0.83, "largest_move_of_a_slab_atom_Å": 0.2, "wavenumbers_cm-1": "43 48 59 64 82 86 95 99 122 131 170 181 239 260 266 280 322 325 401 515 559 594 606 636 651 788 934 996 1034 1081 1092 1111 1135 1148 1178 1315 1340 1386 1388 1399 1402 1411 1423 1426 1429 1437 1440 1541 2842 2903 2914 2929 2933 2959 2975 2983 2988 2999 3007 3051", "poses_and_their_eV_above_it_on_the_structures_mesh": [["Al to 2 Al and 2 Ru; N to 1 Ru", 0.0], ["Al to 2 Al and 2 Ru; N to 1 Ru; N to 1 Al and 1 Ru", 0.01], ["Al to 2 Al and 1 Ru; N to 1 Al and 1 Ru; C to 1 Ru; N to 1 Ru", 0.03], ["Al to 1 Al and 2 Ru; N to 1 Al; C to 1 Ru; N to 1 Ru", 0.1]], "structure_Å": "Al1 0.00 0.00 2.17; C2 1.34 -0.07 3.62; H3 1.93 0.86 3.68; H4 0.86 -0.25 4.60; H5 2.05 -0.90 3.43; C6 -2.51 1.75 3.35; H7 -2.09 2.65 2.88; H8 -3.57 1.69 3.08; H9 -2.42 1.86 4.45; N10 -1.76 0.59 2.90; C11 -2.19 -0.65 3.00; C12 -3.48 -1.05 3.65; H13 -3.45 -0.85 4.73; H14 -4.30 -0.45 3.21; H15 -3.70 -2.11 3.48; N16 -1.30 -1.54 2.44; C17 -1.23 -2.87 3.05; H18 -0.25 -3.32 2.82; H19 -2.01 -3.55 2.64; H20 -1.34 -2.82 4.15; Al(s) -1.84 0.90 -0.03; Al(s) 1.55 -1.50 -0.02; Ru(s) 0.75 0.98 -0.02; Ru(s) -1.05 -1.58 0.16"}, "run_times": ["a search for a fragment's poses with the learned potential PET-MAD (84 atoms): 526 s on 16 vCPUs (Intel Xeon).", "relaxations with a learned potential, and not DFT (84 atoms): 33 s on one shared H100.", "rev-vdW-DF2 relaxation of a slab, 6 runs (64 to 84 atoms): 22 to 279 s each on 16 vCPUs (AMD EPYC, Intel Xeon).", "rev-vdW-DF2 single point on a slab, with a search for lower electronic states, 4 runs (64 to 84 atoms): 15 to 615 s each on 16 vCPUs (AMD EPYC, Intel Xeon).", "r²SCAN+rVV10 single point on a slab, with a search for lower electronic states, 2 runs (64 to 84 atoms): 129 to 202 s each on 16 vCPUs (AMD EPYC, Intel Xeon).", "optB88-vdW single point on a slab, with a search for lower electronic states, 2 runs (64 to 84 atoms): 29 to 78 s each on 16 vCPUs (AMD EPYC, Intel Xeon).", "RPBE single point on a slab, with a search for lower electronic states, 2 runs (64 to 84 atoms): 24 to 52 s each on 16 vCPUs (AMD EPYC, Intel Xeon).", "rev-vdW-DF2 force constants of an adsorbate by finite differences in the DFT code, 4 runs (84 atoms): 283 to 490 s each on 16 vCPUs (AMD EPYC)."]}